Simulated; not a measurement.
{"formula": "Fe3Rh4Zn", "space_group": "Pmmm", "property": "optical response and colour of a metal", "method": {"name": "r²SCAN", "program": "dft", "known_error": "In our tests on 21 metals, its reflectance near 633 nm missed the measured one by 4 percentage points in the median, but by 19 to 28 in copper, TiN and AuAl₂, and in an earlier test by 38 in VN."}, "notes": ["The spectrum is that of independent particles, without local fields or spin–orbit coupling. The free electrons' damping isn't calculated, but taken as 0.1 eV. The transitions between bands are smeared by 0.1 eV, and their lifetimes, which would smooth peaks and dips, are left out.", "A reflectance is a flat surface's at normal incidence, and the colour is that of its mirror reflection in daylight. They and ε are means over polarisations. The film is free-standing and has that mean ε, and the sunlight is AM1.5G. The sphere is far smaller than the wavelength, and a value for a range is a mean over photon energy.", "These are the figures of the magnetic order that is given, and can change much with that order. The plasma energy and colour can be far off if the moments are false.", "The lowest plasmon is taken as the first energy at which ε₁ rises through zero with an ε₂ under 2, or under 5 if that zero is sharp.", "The remaining notes are on the crystal's structure and ground state.", "r²SCAN puts the magnetic metals Cr, Fe and Co too low in energy beside many of their compounds, so one that has been made can seem unstable, most of all where that element is among its competing phases.", "r²SCAN can give a metal moments that are too large, or that the real one lacks, and can choose the wrong order."], "caution": "The crystal's structure or ground state is in some doubt; see the notes after the results.", "values": {"unscreened_plasma_energy_of_free_electrons_eV": 4.66, "least_unscreened_plasma_energy_over_polarisations_eV": 4.39, "polarisation_of_plasmon_and_onset": "along a", "lowest_plasmon_eV": null, "interband_onset_eV": null, "reflectance_percent": {"450 nm": 60, "550 nm": 58, "633 nm": 58, "650 nm": 59}, "permittivity_at_633_nm": {"ε1": 3.9, "ε2": 30}, "interband_ε2": {"0.5 eV": 12, "0.75 eV": 13, "1 eV": 24, "1.25 eV": 30, "1.5 eV": 32, "2 eV": 30, "3 eV": 21, "5 eV": 6.1}, "colour_CIELAB": {"L*": 81, "a*": 1, "b*": -2, "C*": 2}, "sunlight_absorbed_by_an_opaque_piece_percent": 41, "daylight_through_a_10_nm_film_percent": 15, "width_of_hyperbolic_range_eV": 0.0, "absorption_of_a_small_sphere_in_water_um2_per_um3": {"400 to 700 nm": 9.9, "700 to 1350 nm": 3.5}, "mean_interband_ε2_from_800_to_2500_nm": 23}, "structure": {"cell": {"a": 2.994, "b": 4.237, "c": 8.444}, "sites": [["Fe", "1a", 0, 0, 0], ["Fe", "2r", 0, 0.5, 0.2536], ["Rh", "1f", 0.5, 0.5, 0], ["Rh", "1h", 0.5, 0.5, 0.5], ["Rh", "2s", 0.5, 0, 0.2441], ["Zn", "1c", 0, 0, 0.5]], "relaxed_in": "r²SCAN", "starting_structure": "a calculated one from the Alexandria database"}, "ground_state": {"method": "r²SCAN", "program": "dft", "energy_above_hull_meV_per_atom": 17, "magnetic_order": "ferromagnetic"}, "notes_on_the_results": {"notes": ["The free electrons' plasma energy is 4.66 eV (5.0 along a, 4.6 along b and 4.4 along c). The plasmon is given for light polarised along a, where the crystal conducts best. That polarisation's ε₁ first rises through zero at 0.80 eV, but with an ε₂ of 21 that is too damped to count as a plasmon. That polarisation has no plasmon up to 24 eV.", "Up to 8 eV, the mean ε₂ of the transitions between bands has a local peak of 35 at 1.7 eV. For light polarised along a, the ε₂ of the transitions between bands is already over 1 at 0.3 eV, the lowest energy that is looked at, so no onset is given.", "At 633 nm, depending on the polarisation, it reflects 55% along a, 61% along b and 59% along c, a contrast of 5 points by the unrounded values.", "The absorption of a small sphere of it in water has no strong, clear peak between 0.5 and 5 eV, but rises to 86 μm² per μm³ by 5 eV. The sphere's plasmon needs ε₁ near −3.5 and a small ε₂.", "From 2.13 eV to 2.48 eV, ε₁ is negative for one polarisation and positive for another, and that is the widest of several such stretches. But to count as hyperbolic it has to be larger in size than ε₂ in both, and no such range is 0.05 eV wide. Within that stretch it comes nearest at 2.40 eV, where ε is 3.2 + 31i along a, −0.66 + 26i along b and 0.55 + 28i along c.", "The remaining notes are on the crystal's structure and ground state.", "The crystal lies 17 meV per atom above another structure of this formula, one built by analogy with a form of Sc₃Rh₄Zn, in space group R-3m.", "The ground state leaves out spin–orbit coupling, which is strong on Rh, and can change or remove the moments, and with them the order and any gap."]}, "run_times": {"this_property": ["r²SCAN single point with independent-particle optics (8 atoms, 840 k-points, 420-point k-mesh for the optics, 141 bands, k·p interpolation between the k-points, spin-polarised): 88 s on 16 vCPUs (AMD EPYC)."]}}